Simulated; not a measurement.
{"formula": "C12H34Cl6O14Tb2", "space_group": "P-1", "property": "relaxed structure and formation energy", "method": {"name": "r²SCAN+rVV10", "program": "our DFT code", "known_error": "On molecular and organic crystals with hydrogen in our tests, none with a Hubbard U, it put 14 formation energies 0.1 eV per atom below their measured enthalpies, and made volumes 5% too small, on average. Its competing phases and elements may have used any of our builds. Put on one zero, their energies agreed within 0.13 meV per atom in nine of ten, but about one magnetic run in fifty ended in another state."}, "notes": ["The hull is built from a list of measured and predicted phases of these elements, in the same method. Most of those were relaxed by a learned potential and then loosely by DFT, which in a few left the potential's cell as it was.", "The formation energy leaves out zero-point energy, which matters with so much hydrogen.", "An organic compound can lie far above the hull and still keep, since its bonds change only over high barriers.", "The groups are judged by their atoms' distances, and leave out bonds to metals.", "A label such as H1 counts that element's sites, in the structure's order.", "Our list of phases has no other structure of this formula, so none was compared.", "Tb is calculated as trivalent, with its 4f electrons held in the core, so their moment and levels are left out. Its PAW file is pslibrary's, regenerated with an added f projector that was set by agreement with VASP.", "Holding 4f in the core leaves false steps in formation energy from one lanthanide to the next. In our tests against measurement, and relative to La₂O₃, the sesquioxides in plain r²SCAN are bound too weakly by 0.4 eV for each Pr, 0.25 for Nd and 0.1 for Sm, and too strongly by up to 0.1 for Tb to Er and 0.2 for Tm. Gd's and Lu's, with 4f in the valence, are 0.15 and 0.2 too weak on that scale. The steps are smaller in alloys. The energy above the hull mostly cancels these steps. A frozen 4f shell overstates the lanthanides' contraction. In our r²SCAN tests against measured cells, insulators' volumes were typically 2% too large with Pr or Nd and 1 to 2% too small with Dy to Tm, against 0.5% too large with Y, La or Lu. Tb's filled 4f level can really lie above the anions' bands, and narrow the gap greatly. Tb₂O₃'s measured optical gap is 3.8 eV (quoted by Gillen et al., arXiv:1208.0503), while in our test HSE06 gave 5.1 with Tb's 4f shell frozen.", "The gap in r²SCAN+rVV10 is usually too narrow, unless a real 4f level lies inside it."], "structure": {"cell": {"a": 7.009, "b": 8.627, "c": 12.328, "alpha": 70.52, "beta": 77.24, "gamma": 66.94}, "sites": [["Tb", "2i", 0.129, 0.4096, 0.222], ["H", "2i", 0.0355, 0.9518, 0.3397], ["H", "2i", 0.0681, 0.6999, 0.3294], ["H", "2i", 0.0455, 0.0119, 0.1036], ["H", "2i", 0.0855, 0.7075, 0.8967], ["H", "2i", 0.138, 0.764, 0.5902], ["H", "2i", 0.1814, 0.3235, 0.5151], ["H", "2i", 0.2449, 0.1044, 0.0446], ["H", "2i", 0.2793, 0.0589, 0.4065], ["H", "2i", 0.2817, 0.5989, 0.4646], ["H", "2i", 0.3432, 0.4484, 0.6036], ["H", "2i", 0.3267, 0.9135, 0.7977], ["H", "2i", 0.3778, 0.8231, 0.1801], ["H", "2i", 0.376, 0.9981, 0.8984], ["H", "2i", 0.4761, 0.7063, 0.6702], ["H", "2i", 0.478, 0.5303, 0.7631], ["H", "2i", 0.4968, 0.3068, 0.0463], ["H", "2i", 0.5189, 0.877, 0.3185], ["C", "2i", 0.084, 0.4421, 0.542], ["C", "2i", 0.1455, 0.0674, 0.1231], ["C", "2i", 0.2175, 0.5381, 0.5497], ["C", "2i", 0.2771, 0.9311, 0.2167], ["C", "2i", 0.4179, 0.9909, 0.2598], ["C", "2i", 0.4484, 0.9227, 0.835], ["O", "2i", 0.0121, 0.6049, 0.3423], ["O", "2i", 0.0164, 0.2223, 0.1595], ["O", "2i", 0.0801, 0.67, 0.605], ["O", "2i", 0.1535, 0.8588, 0.3141], ["O", "2i", 0.2921, 0.1169, 0.3222], ["O", "2i", 0.4167, 0.2495, 0.1117], ["O", "2i", 0.4308, 0.4066, 0.2873], ["Cl", "2i", 0.2247, 0.6709, 0.0575], ["Cl", "2i", 0.2509, 0.4029, 0.8534], ["Cl", "2i", 0.2667, 0.9395, 0.5733]], "relaxed_in": "r²SCAN+rVV10", "before_relaxation": {"source": "a measured one from the Crystallography Open Database", "space_group": "P-1", "cell": {"a": 7.112, "b": 8.719, "c": 12.492, "alpha": 69.99, "beta": 76.44, "gamma": 66.88}, "sites": [["Tb", "2i", 0.1249, 0.4109, 0.2221], ["H", "2i", 0.024, 0.941, 0.342], ["H", "2i", 0.052, 0.699, 0.326], ["H", "2i", 0.0561, 0.0291, 0.099], ["H", "2i", 0.097, 0.709, 0.886], ["H", "2i", 0.121, 0.768, 0.587], ["H", "2i", 0.168, 0.346, 0.511], ["H", "2i", 0.2351, 0.1061, 0.052], ["H", "2i", 0.264, 0.053, 0.398], ["H", "2i", 0.2705, 0.5912, 0.4704], ["H", "2i", 0.3278, 0.4595, 0.591], ["H", "2i", 0.348, 0.9196, 0.802], ["H", "2i", 0.354, 0.848, 0.174], ["H", "2i", 0.3937, 0.9876, 0.8915], ["H", "2i", 0.467, 0.694, 0.681], ["H", "2i", 0.484, 0.54, 0.759], ["H", "2i", 0.497, 0.303, 0.055], ["H", "2i", 0.499, 0.887, 0.302], ["C", "2i", 0.0826, 0.4454, 0.5404], ["C", "2i", 0.1426, 0.075, 0.1195], ["C", "2i", 0.2148, 0.5386, 0.5466], ["C", "2i", 0.2663, 0.9377, 0.2132], ["C", "2i", 0.4055, 0.9922, 0.2579], ["C", "2i", 0.4564, 0.923, 0.835], ["O", "2i", 0.0128, 0.6033, 0.3431], ["O", "2i", 0.0156, 0.2276, 0.1565], ["O", "2i", 0.0804, 0.6694, 0.6019], ["O", "2i", 0.1392, 0.8668, 0.3084], ["O", "2i", 0.2811, 0.1158, 0.321], ["O", "2i", 0.4145, 0.2502, 0.1127], ["O", "2i", 0.4255, 0.4029, 0.2873], ["Cl", "2i", 0.2268, 0.6669, 0.0578], ["Cl", "2i", 0.2523, 0.4046, 0.8472], ["Cl", "2i", 0.2716, 0.9329, 0.5713]]}}, "values": {"formation_energy_eV_per_atom": -0.909, "energy_above_hull_meV_per_atom": 134, "band_gap_eV": 5.9, "gap_is_direct": true, "least_direct_gap_eV": 5.9, "density_g_per_cm3": 2.41, "volume_Å3_per_atom": 9.46, "magnetic_order_without_4f_moments": "none", "covalent_groups_of_non_metals_per_formula_unit": {"C4H10O4": 3, "H2O": 2}, "dimensions_of_bonding": 0, "is_polar": false, "nearest_neighbours_Å": {"H–O": 0.98, "H–C": 1.09, "H–Cl": 1.97, "Tb–O": 2.34}, "neighbours": {"Tb": "6 O at 2.34 to 2.43 Å and 2 Cl at 2.68 and 2.70 Å", "H1, H14, H15 and H16": "1 O at 0.98 Å, facing 1 Cl at 2.12 to 2.18 Å (O–H···Cl 154 to 176°)", "H2": "1 O at 0.99 Å, facing 1 O at 1.64 Å (O–H···O 177°)", "H3, H6, H7, H9, H10, H11, H12, H13 and H17": "1 C at 1.09 to 1.10 Å", "H4": "1 O at 0.98 Å, facing 1 Cl at 2.28 Å (O–H···Cl 150°)", "H5 and H8": "1 O at 0.99 Å, facing 1 Cl at 1.97 to 1.98 Å (O–H···Cl 175 to 178°)", "C1, C4 and C5": "1 H at 1.09 to 1.10 Å, 1 O at 1.43 Å and 2 C at 1.51 to 1.54 Å", "C2, C3 and C6": "2 H at 1.09 Å (109 to 110° apart), 1 O at 1.43 to 1.44 Å and 1 C at 1.51 Å (O–C–C 105 to 111°)", "O1, O2, O3, O5 and O6": "1 H at 0.98 to 0.99 Å, 1 C at 1.43 to 1.44 Å and 1 Tb at 2.34 to 2.43 Å", "O4": "1 H at 0.98 Å and 1 C at 1.43 Å", "O7": "2 H at 0.98 Å (106° apart) and 1 Tb at 2.41 Å", "Cl1 and Cl2": "1 H at 2.12 to 2.18 Å (bonded to another atom) and 1 Tb at 2.68 to 2.70 Å", "Cl3": "2 H at 1.97 and 1.98 Å (104° apart)"}, "lowest_mixture_of_other_formulas": [{"formula": "TbCl3·6H2O", "space_group": "P2/c", "share_of_atoms": 0.647, "formation_energy_eV_per_atom": -1.423, "structure_is_by_analogy": true}, {"formula": "C", "share_of_atoms": 0.154}, {"formula": "CH4", "space_group": "I-43m", "share_of_atoms": 0.11, "formation_energy_eV_per_atom": -0.258, "structure_is_from": "the Materials Project"}, {"formula": "H2O", "space_group": "R-3", "share_of_atoms": 0.088, "formation_energy_eV_per_atom": -1.067, "structure_is_from": "the Materials Project"}], "energy_above_that_mixture_meV_per_atom": 134}, "measured": ["Measured at 173 K: a = 7.112 Å, b = 8.719 Å, c = 12.492 Å, α = 69.99°, β = 76.44° and γ = 66.88° (Inorganic Chemistry, 2012; COD 4327849). The relaxed volume is 3.3% smaller. In the measured cell, the relaxed fractional coordinates put every atom but H within 0.13 Å of its measured place, and every H within 0.25 Å. A measured place of H is often rough, above all where it was found with X-rays, which hardly see H and put it too near the atom that it is bonded to."], "notes_on_the_results": {"notes": ["DFT reaches this structure both by itself and after a learned potential has taken the relaxation's first steps. No distortion of lower symmetry was looked for, except any that an order of spins or orbitals brings, so the crystal may be unstable against one.", "The strongest bonds, judged by their lengths, form separate Tb₂H₃₄C₁₂O₁₄Cl₄ groups and single Cl atoms, and the shortest contact between those is H–O at 1.64 Å. That joins two of one kind of part, and not parts of different kinds. Between atoms other than H it is O–O at 2.64 Å.", "The formation energy is relative to hcp Tb (taken without spin, though weak 5d moments would lower that metal by about 20 meV per atom in r²SCAN with 4f frozen), H₂ molecules, graphite, O₂ molecules and Cl₂ molecules.", "No moments survive from a start with parallel spins.", "The band gap is direct, at Γ."]}, "run_times": {"relaxation_and_ground_state": ["The learned potential PET-OMat, first guess at the structure, which DFT may not use (68 atoms): 31 s on 4 vCPUs (AMD EPYC).", "Our DFT code, r²SCAN+rVV10 single point, 2 runs (68 atoms, 18 k-points, spin-polarised): 21 to 22 s each on 16 vCPUs (AMD EPYC).", "Our DFT code, r²SCAN+rVV10 relaxation, 4 runs (68 atoms): from 16 s (12 k-points, 5 steps) to 37 s (18 k-points, 11 steps) on 16 vCPUs, summing to 1.9 min.", "Our DFT code, r²SCAN+rVV10 single point with band energies, 2 runs (68 atoms, 18 k-points): 13 s (bands at 7 k-points) and 33 s (bands at 94 k-points) on 16 vCPUs (AMD EPYC).", "Together these used 56 vCPU-minutes."]}}